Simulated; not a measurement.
{"formula": "ScZr2Ti2", "space_group": "P4/mbm", "property": "plasma frequency and Fermi velocity", "method": {"name": "r²SCAN", "program": "The DFT code and BoltzTraP2 26.3.1", "known_error": "In our tests on 28 metals, its plasma frequencies missed the measured ones by 13% in the median and were mostly too high, most of all in the magnets Fe and FeSn, at 1.7 and 2.6 times the measured."}, "notes": ["BoltzTraP2 interpolated the bands from 640 irreducible k-points. The sums over the Fermi surface are at 300 K, without spin–orbit coupling. The plasma frequency is Drude's, unscreened. All electrons are taken to have one mean free path λ, which isn't calculated. Correlations that make electrons heavier are left out."], "values": {"plasma_frequency_eV": 3.55, "rms_fermi_velocity_1e5_m_per_s": 2.93, "resistivity_times_mean_free_path_1e-16_ohm_m2": 11.8, "lowest_plasma_frequency_eV": 2.54, "highest_plasma_frequency_eV": 4.98, "resistivity_times_mean_free_path_along_best_axis_1e-16_ohm_m2": 6.06, "resistivity_times_mean_free_path_along_worst_axis_1e-16_ohm_m2": 22.5}, "structure": {"cell": {"a": 7.857, "c": 3.454}, "sites": [["Sc", "2a", 0, 0, 0], ["Zr", "4h", 0.1669, 0.6669, 0.5], ["Ti", "4g", 0.3744, 0.8744, 0]], "relaxed_in": "r²SCAN", "starting_structure": "a calculated one from the Alexandria database"}, "ground_state": {"method": "r²SCAN", "program": "dft", "energy_above_hull_meV_per_atom": 92, "magnetic_order": "none"}, "notes_on_the_results": {"notes": ["The plasma frequency is 2.54 eV in the ab plane and 4.98 along c, with a root mean square of 3.55. On their own k-mesh, these sums have 1.20 states per eV and atom at the Fermi level.", "The resistivity times λ is 22.5 × 10⁻¹⁶ Ω m² in the ab plane and 6.06 along c, with a harmonic mean of 11.8."]}, "run_times": {"this_property": ["r²SCAN single point with band energies (10 atoms, 216 k-points, bands at 48 k-points): 20 s on 4 vCPUs (AMD EPYC).", "r²SCAN single point with band energies, 6 runs (10 atoms, 216 k-points): from 8 s (bands at 110 k-points) to 29 s (bands at 640 k-points) on 16 vCPUs (AMD EPYC), summing to 1.9 min.", "BoltzTraP2, band interpolation and Boltzmann transport, 4 runs (10 atoms): from 4 s (8 bands, 48 irreducible k-points) to 10 s (9 bands, 640 irreducible k-points) on 4 vCPUs (Intel Xeon), summing to 22 s.", "Together these used 33 vCPU-minutes."]}}